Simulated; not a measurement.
{"formula": "AgNTe2", "space_group": "Cmmm", "property": "relaxed structure and formation energy", "method": {"name": "r²SCAN+rVV10", "program": "dft", "known_error": "On layered crystals in our tests, it missed measured formation enthalpies by 0.08 eV per atom and volumes by 1.9% on average. Its competing phases and elements may have used any of our builds. Put on one zero, their energies agreed within 0.13 meV per atom in nine of ten, but about one magnetic run in fifty ended in another state."}, "notes": ["The values with spin–orbit coupling rest on a further run, with no atom moved. All the others leave it out.", "The hull is built from a list of measured and predicted phases of these elements, in the same method. Most of those were relaxed by a learned potential and then loosely by DFT, which in a few left the potential's cell as it was.", "In our tests the cohesive energies of 22 transition metals missed by 0.4 eV per atom on average, and a compound carries its elements' errors in proportion.", "The states at the Fermi level are averaged over about 0.1 eV.", "The formation energy is relative to fcc Ag, N₂ molecules and trigonal Te.", "Our list of phases has no other structure of this formula, so none was compared."], "values": {"formation_energy_eV_per_atom": 0.063, "energy_above_hull_meV_per_atom": 105, "cohesive_energy_eV_per_atom": 3.18, "band_gap_eV": 0.0, "states_at_fermi_level_per_eV_per_atom": 0.32, "unenhanced_sommerfeld_coefficient_mJ_per_K2_per_mol_of_atoms": 0.75, "density_g_per_cm3": 5.15, "volume_Å3_per_atom": 30.4, "magnetic_order": "none", "formation_energy_with_spin_orbit_eV_per_atom": 0.058, "band_gap_with_spin_orbit_eV": 0.0, "states_at_fermi_level_with_spin_orbit_per_eV_per_atom": 0.33, "dimensions_of_bonding": 2, "is_polar": false, "nearest_neighbours_Å": {"N–N": 1.1, "Ag–Te": 2.78}, "neighbours": {"Ag": "4 Te at 2.78 Å and 2 Ag at 3.00 and 3.01 Å", "N": "1 N at 1.10 Å", "Te": "2 Ag at 2.78 Å and 2 Te at 3.01 Å"}, "lowest_mixture_of_other_formulas": [{"formula": "Ag2Te", "space_group": "P2_1/c", "share_of_atoms": 0.375, "formation_energy_eV_per_atom": -0.081, "structure_is_from": "the Materials Project"}, {"formula": "Te", "share_of_atoms": 0.375}, {"formula": "N2", "space_group": "P4_2/mnm", "share_of_atoms": 0.25, "formation_energy_eV_per_atom": -0.047, "structure_is_from": "the Materials Project"}], "energy_above_that_mixture_meV_per_atom": 105}, "structure": {"cell": {"a": 6.016, "b": 7.863, "c": 10.282}, "sites": [["Ag", "4g", 0.2495, 0, 0], ["N", "4h", 0.409, 0, 0.5], ["Te", "8m", 0.25, 0.25, 0.1917]], "relaxed_in": "r²SCAN+rVV10", "before_relaxation": {"source": "a calculated one from the Alexandria database", "space_group": "P-1", "cell": {"a": 5.025, "b": 5.118, "c": 12.137, "alpha": 87.75, "beta": 85.35, "gamma": 74.37}, "sites": [["Ag", "2i", 0.25, 0.2498, 0.0001], ["N", "2i", 0.077, 0.4028, 0.4883], ["Te", "2i", 0.0294, 0.0076, 0.8393], ["Te", "2i", 0.4708, 0.4927, 0.1606]]}}, "notes_on_the_results": {"notes": ["DFT reaches this structure both by itself and after a learned potential has taken the relaxation's first steps. No distortion of lower symmetry was looked for, except any that an order of spins or orbitals brings, so the crystal may be unstable against one.", "The crystal's relaxation began in space group P-1 with 8 atoms in the primitive cell, and ended within 0.03 Å of the higher symmetry of space group Cmmm.", "Through its 4 Te, Ag shares edges with 2 Ag. That count leaves out N.", "The strongest bonds, judged by their lengths, form layers and separate N₂ groups, and the shortest contact between those is N–Te at 3.85 Å.", "No lower state came from starting with parallel spins."]}, "run_times": {"relaxation_and_ground_state": ["The learned potential PET-MAD, first guess at the structure, which DFT may not use (8 atoms): 13 s on 4 vCPUs (AMD EPYC).", "r²SCAN+rVV10 single point, 2 runs (8 atoms, spin-polarised): 17 s (32 k-points) and 18 s (40 k-points) on 4 vCPUs (AMD EPYC).", "r²SCAN+rVV10 single point, 3 runs (8 atoms, 140 k-points, light settings): from 8 s to 13 s (spin-polarised) on 16 vCPUs (AMD EPYC), summing to 33 s.", "r²SCAN+rVV10 relaxation, 5 runs (8 atoms): from 9 s (72 k-points, 5 steps) to 59 s (384 k-points, 11 steps) on 16 vCPUs (AMD EPYC), summing to 2.2 min.", "r²SCAN+rVV10 single point with band energies (8 atoms, 192 k-points, bands at 489 k-points): 19 s on 16 vCPUs (AMD EPYC).", "r²SCAN+rVV10 single point with density of states (8 atoms, 80 k-points, 640-point k-mesh for the density of states): 11 s on 16 vCPUs (AMD EPYC).", "r²SCAN+rVV10+SOC single point with density of states (8 atoms, 80 k-points, 640-point k-mesh for the density of states): 63 s on 16 vCPUs (AMD EPYC).", "Together these used 71 vCPU-minutes."]}}